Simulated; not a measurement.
{"formula": "Fe3OF5", "space_group": "Pm", "property": "refractive index and optical absorption", "method": {"name": "r²SCAN+U by independent particles, moved to HSE06's gap, without excitons, local fields, phonons or spin–orbit coupling", "program": "dft", "known_error": "We have no test on magnets, and in our tests on 54 other crystals with direct gaps over 1.2 eV, it missed the refractive index measured below the gap by 3% on average."}, "notes": ["In a magnet one shift for all transitions is crude, and those within an ion's own shell, which colour many such crystals, are missing.", "HSE06 can hold up moments and open a false gap in a compound that is really a metal, as many with one d electron or a mixed valence are.", "The onsets share the error of HSE06's gap. In our tests on 44 magnetic insulators of 3d metals, HSE06 missed the measured gap, mostly an edge of absorption, by 0.7 eV on average, and was usually too wide.", "Coordinates of k are in the reciprocal axes of the conventional cell.", "The remaining notes are on the crystal's structure and ground state.", "In our tests on five chlorides and bromides, the gap in r²SCAN with a U was up to 1.5 eV too narrow. We have tested no fluoride, whose gap may be several eV too narrow.", "r²SCAN+U can choose the wrong magnetic order, or give one to a crystal that really has none."], "caution": "Some of these results are doubtful; see the notes after them.", "structure": {"cell": {"a": 6.7, "b": 3.146, "c": 10.58, "beta": 108.28}, "sites": [["Fe", "1a", 0, 0, 0], ["Fe", "1a", 0.297, 0, 0.6512], ["Fe", "1a", 0.6326, 0, 0.325], ["Fe", "1b", 0.144, 0.5, 0.3502], ["Fe", "1b", 0.4535, 0.5, 0.9896], ["Fe", "1b", 0.8027, 0.5, 0.6648], ["O", "1a", 0.1974, 0, 0.4568], ["O", "1b", 0.1641, 0.5, -0.0009], ["F", "1a", 0.0648, 0, 0.2003], ["F", "1a", 0.4105, 0, 0.8528], ["F", "1a", 0.546, 0, 0.1289], ["F", "1a", 0.7337, 0, 0.5229], ["F", "1a", 0.8626, 0, 0.805], ["F", "1b", 0.0974, 0.5, 0.6682], ["F", "1b", 0.4204, 0.5, 0.3196], ["F", "1b", 0.5074, 0.5, 0.6588], ["F", "1b", 0.7792, 0.5, 0.0008], ["F", "1b", 0.8396, 0.5, 0.3235]], "relaxed_in": "r²SCAN+U (U = 2.5 eV on Fe)", "starting_structure": "a calculated one from the Alexandria database"}, "values": {"refractive_index_at_long_wavelengths": 1.75, "electronic_permittivity": 3.07, "refractive_index_at_589_nm": 1.83, "refractive_index_at_589_nm_by_polarisation": {"perpendicular to the ab plane": 1.74, "along a": 1.75, "along b": 1.98}, "birefringence_at_long_wavelengths": 0.137, "birefringence_at_589_nm": 0.244, "abbe_number": null, "onset_of_direct_absorption_at_1_per_μm_eV": 2.58, "onset_above_band_gap_eV": 1.55, "onset_of_direct_absorption_at_10_per_μm_eV": 3.47, "direct_absorption_at_589_nm_per_μm": 0.1, "efficiency_of_an_ideal_solar_cell_0.5_μm_thick_by_direct_absorption_percent": 6.8}, "ground_state": {"method": "r²SCAN+U", "program": "dft", "energy_above_hull_meV_per_atom": 27, "magnetic_order": "ferrimagnetic"}, "notes_on_the_results": {"notes": ["Every transition is moved up by 0.51 eV, which makes the least direct gap 1.04 eV, as in HSE06. That is also its band gap, to within 0.02 eV.", "The transition across r²SCAN+U's least direct gap, at the zone-boundary point k = (0.5, 0.5, 0), is forbidden or nearly so: its Kane energy 2|p|²/m is under 0.01 eV. No transition at that point up to 3.0 eV higher has a mean Kane energy of 1 eV.", "Direct absorption that is under 1 per μm, but can still matter in a thick piece, begins at the least direct gap of 1.04 eV.", "Some polarisation reaches 1 per μm at 1.66 eV, but from 1.72 to 2.56 eV none does, and only at 2.95 eV do they all. The first polarisation lies perpendicular to the ab plane and the last at 3° from a, 87° apart. In between, the strongest absorption falls back to 0.08 per μm, at 2.38 eV.", "Up to 8 eV, the mean ε₂, smoothed by 0.1 eV, has peaks of 1.7 at 3.6 eV, 1.1 at 5.2 eV and 1.6 at 6.4 eV.", "Light of 589 nm lies above the direct gap, so the index there is the real part of a complex one, which we haven't tested and which can change fast with the wavelength. The mean index rises by 0.1851 from 656 to 486 nm, for an Abbe number of 4.5, which doesn't count, since the crystal absorbs at or near those wavelengths.", "Sunlight (AM1.5G) offers 46.7 mA/cm² above the band gap of 1.03 eV, of which a film 500 nm thick on a mirror, with no reflection at its front, absorbs 10.5. With only the radiative loss of a perfect absorber with that gap, a film's efficiency would be 6.8%.", "A weaker band lies below the main absorption, and the onset at 1 per μm may be either's.", "The remaining notes are on the crystal's structure and ground state.", "Another structure of this formula, one from the Materials Project in space group C2/m, lies 13 meV per atom below the crystal.", "Its opposed Fe moments are equal, as in an antiferromagnet, and it counts as ferrimagnetic only because no symmetry relates their sites.", "In rougher runs, whose k-points may differ, another magnetic order lies only 3.2 meV per Fe above the one that is given, and has a gap in r²SCAN+U that is about 0.4 eV wider."]}, "run_times": {"this_property": ["HSE06 single point with band energies (18 atoms, 30 k-points, bands at 6 k-points, spin-polarised): 3.3 min on 16 vCPUs (Intel Xeon).", "r²SCAN+U single point with independent-particle optics (18 atoms, 240 k-points, 120-point k-mesh for the optics, 168 bands, k·p interpolation between the k-points, spin-polarised): 71 s on 16 vCPUs (AMD EPYC).", "r²SCAN+U single point with independent-particle optics (18 atoms, 240 k-points, 1 k-point for the optics, 53 empty bands, spin-polarised): 1.7 min on 16 vCPUs (AMD EPYC).", "Together these used 99 vCPU-minutes."]}}